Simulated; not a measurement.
{"formula": "Rb2GeCl6", "space_group": "Fm-3m", "property": "band gap", "method": {"name": "HSE06, without phonons or spin–orbit coupling, but for the values that name the coupling", "program": "dft", "known_error": "In our tests on 31 oxides and halides of Zn, Cd, Ga, In, Ge, Sn or Sb, HSE06's gap was nearly always narrower than the measured one, by 0.55 eV on average."}, "values": {"band_gap_eV": 3.26, "gap_type": "direct", "valence_top_at": "Γ", "conduction_bottom_at": "Γ", "least_direct_gap_eV": 3.26, "band_gap_with_spin_orbit_eV": 3.23}, "structure": {"cell": {"a": 9.821}, "sites": [["Rb", "8c", 0.25, 0.25, 0.25], ["Ge", "4a", 0, 0, 0], ["Cl", "24e", 0.235, 0, 0]], "relaxed_in": "r²SCAN+rVV10", "starting_structure": "a calculated one, made by putting other elements into a structure from the Materials Project or the Crystallography Open Database and relaxing it with the learned potential PET-OMat"}, "ground_state": {"method": "r²SCAN+rVV10", "program": "dft", "energy_above_hull_meV_per_atom": 0, "band_gap_eV": 2.33, "magnetic_order": "none"}, "notes_on_the_results": {"notes": ["The gap with spin–orbit coupling is HSE06's, less the 0.03 eV that the coupling takes from the gap in r²SCAN on this structure."]}, "run_times": {"this_property": ["HSE06 single point (9 atoms, 4×4×4 k-mesh): 8 s on 16 vCPUs (Intel Xeon).", "r²SCAN single point, 2 runs (9 atoms): 5 s (4×4×4 k-mesh) and 5 s (6×6×6 k-mesh) on 4 vCPUs (AMD EPYC).", "r²SCAN single point with band energies, 2 runs (9 atoms, 4×4×4 k-mesh): 6 s (bands at 2 k-points) and 7 s (bands at 20 k-points) on 4 vCPUs (AMD EPYC).", "r²SCAN+SOC single point with band energies (9 atoms, 4×4×4 k-mesh, with a search for the band edges over many further k-points): 7 s on 16 vCPUs (AMD EPYC).", "Together these used 5.5 vCPU-minutes.", "Of these, the runs added for a study of the band edges with spin–orbit coupling (methods run: r²SCAN, r²SCAN+SOC) used 3.4 vCPU-minutes.", "A calculation may also rest on runs that weren't added for it."]}}